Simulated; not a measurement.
{"formula": "HfZrRu2", "space_group": "Fm-3m", "property": "Bader charges", "method": {"name": "r²SCAN, with Bader's analysis of the density", "program": "our DFT code", "known_error": "In our tests on over 100 crystals, our DFT code's and VASP's mean charges of an element differed by 0.01 e in the median, and by about 0.3 e at most, in perchlorates, where our DFT code's match a calculation with all the electrons."}, "notes": ["A Bader charge is not an oxidation state: in a salt it's usually smaller, and in an alloy it also counts how the atoms share the space.", "Our own script averages the atoms' charges, and gives any maximum of the density on a bond between two like atoms of a non-metal or metalloid to those atoms.", "Electrons between the atoms, as in an electride, count as an atom's unless the density has a maximum there.", "The values leave out spin–orbit coupling."], "values": {"mean_charges_e": {"Hf": 1.55, "Zr": 1.58, "Ru": -1.56}, "mean_basin_volumes_Å3": {"Hf": 13.1, "Zr": 12.8, "Ru": 21.2}}, "structure": {"cell": {"a": 6.49}, "sites": [["Hf", "4a", 0, 0, 0], ["Zr", "4b", 0.5, 0.5, 0.5], ["Ru", "8c", 0.25, 0.25, 0.25]], "relaxed_in": "r²SCAN", "starting_structure": "a calculated one from the Materials Project"}, "ground_state": {"method": "r²SCAN", "program": "our DFT code", "energy_above_hull_meV_per_atom": 1, "magnetic_order": "none"}, "run_times": {"this_property": ["Our DFT code, r²SCAN single point with Bader charges (4 atoms, 15×15×15 k-mesh): 12 s on 4 vCPUs (AMD EPYC)."]}}